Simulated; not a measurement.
{"formula": "CaPd4Ga2Al", "space_group": "R-3m", "property": "relaxed structure and formation energy", "method": {"name": "r²SCAN", "program": "dft", "known_error": "On alloys and other crystals with few anions or none in our tests, it missed measured formation enthalpies by 0.05 eV per atom and volumes by 1.5% on average. Its competing phases and elements may have used any of our builds. Put on one zero, their energies agreed within 0.13 meV per atom in nine of ten, but about one magnetic run in fifty ended in another state."}, "notes": ["A learned potential took the relaxation's first steps, and DFT finished it. No distortion of lower symmetry was looked for, except any that an order of spins or orbitals brings, so the crystal may be unstable against one.", "The hull is built from a list of measured and predicted phases of these elements, in the same method. Most of those were relaxed by a learned potential and then loosely by DFT, which in a few left the potential's cell as it was.", "In our tests the cohesive energies of 22 transition metals missed by 0.4 eV per atom on average, and a compound carries its elements' errors in proportion.", "The states at the Fermi level are averaged over about 0.1 eV.", "A label such as Pd1 counts that element's sites, in the structure's order.", "Our list of phases has no other structure of this formula, so none was compared."], "values": {"formation_energy_eV_per_atom": -0.743, "energy_above_hull_meV_per_atom": 102, "cohesive_energy_eV_per_atom": 4.21, "band_gap_eV": 0.0, "states_at_fermi_level_per_eV_per_atom": 0.39, "unenhanced_sommerfeld_coefficient_mJ_per_K2_per_mol_of_atoms": 0.92, "density_g_per_cm3": 7.76, "volume_Å3_per_atom": 16.91, "magnetic_order": "none", "dimensions_of_bonding": 3, "is_polar": false, "nearest_neighbours_Å": {"Pd–Al": 2.41, "Pd–Ga": 2.54, "Ca–Pd": 3.06}, "neighbours": {"Ca": "8 Pd (6 at 3.06 and 2 at 3.37 Å) and 6 Ga at 3.36 Å", "Pd1": "3 Al at 2.62 Å, 4 Ga (3 at 2.73 and 1 at 2.77 Å), 6 Pd (3 at 2.96 and 3 at 2.99 Å) and 1 Ca at 3.37 Å", "Pd2": "1 Al at 2.41 Å, 3 Ga at 2.54 Å, 3 Pd at 2.96 Å and 3 Ca at 3.06 Å", "Ga": "7 Pd (3 at 2.54, 3 at 2.73 and 1 at 2.77 Å), 3 Al at 3.16 Å and 3 Ca at 3.36 Å", "Al": "8 Pd (2 at 2.41 and 6 at 2.62 Å) [cube]"}, "lowest_mixture_of_other_formulas": [{"formula": "CaPd3Ga2", "space_group": "Imma", "share_of_atoms": 0.75, "formation_energy_eV_per_atom": -0.818, "structure_is_from": "our own calculations"}, {"formula": "PdAl", "space_group": "P2_13", "share_of_atoms": 0.25, "formation_energy_eV_per_atom": -0.926, "structure_is_from": "the Materials Project"}], "energy_above_that_mixture_meV_per_atom": 102}, "structure": {"cell": {"a": 4.314, "c": 25.177}, "sites": [["Ca", "3a", 0, 0, 0], ["Pd", "6c", 0, 0, 0.1339], ["Pd", "6c", 0, 0, 0.4041], ["Ga", "6c", 0, 0, 0.2438], ["Al", "3b", 0, 0, 0.5]], "relaxed_in": "r²SCAN", "before_relaxation": {"source": "a calculated one from the Alexandria database", "space_group": "R-3m", "cell": {"a": 4.361, "c": 25.177}, "sites": [["Ca", "3a", 0, 0, 0], ["Pd", "6c", 0, 0, 0.1338], ["Pd", "6c", 0, 0, 0.4029], ["Ga", "6c", 0, 0, 0.2453], ["Al", "3b", 0, 0, 0.5]]}}, "notes_on_the_results": {"notes": ["The formation energy is relative to fcc Ca, fcc Pd (ferromagnetic in r²SCAN, unlike the real metal; the moments lower that metal by about 10 meV per Pd atom), α-Ga and fcc Al.", "No lower state came from starting with parallel spins."]}, "run_times": {"relaxation_and_ground_state": ["The learned potential PET-MAD, first guess at the structure, which DFT may not use (8 atoms): 15 s on 4 vCPUs (Intel Xeon).", "r²SCAN single point, 5 runs (8 atoms): from 7 s (256 k-points, light settings) to 15 s (722 k-points) on 4 vCPUs, summing to 55 s.", "r²SCAN relaxation (8 atoms, 338 k-points, 6 steps): 11 s on 16 vCPUs (AMD EPYC).", "r²SCAN single point with band energies (8 atoms, 392 k-points, bands at 180 k-points): 10 s on 16 vCPUs (AMD EPYC).", "Together these used 10 vCPU-minutes."]}}